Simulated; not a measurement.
{"formula": "CsKUSe4", "space_group": "Cmcm", "property": "orbital make-up of the electronic states", "method": {"name": "r²SCAN+rVV10, with Löwdin's projections of the states", "program": "our DFT code", "known_error": "In our tests on 61 crystals, our DFT code and VASP agreed within 0.05 eV on a centre and 1 point on a share nine times in ten, but another choice of orbitals often changes a share by 10 to 60% of itself, and typically moves a centre by 0.1 eV, or by 0.3 for an early metal's d and 0.7 for a metal's p."}, "notes": ["Our DFT code projects the states on free atoms' orbitals, made orthogonal by Löwdin's method, and our own script averages over energy, so counts and shares are approximate.", "A shell's centre is the mean energy of the middle 80% of its filled states, over all its element's atoms, and its marks are the means around their 10% and 90% points. Its count includes its share of the bonds, so a formally empty shell has one too.", "Energies are from the valence-band top, and states are counted down to −12 eV, or −17 for Cs 5p, K 3p, U 6d and Se 4p. A shell may have gaps between its marks, so its centre is a mean and needn't be a level. Weight in a distant band can pull a mark far out, and the centre too.", "In reality the 5f states of U are much changed by spin–orbit coupling and by correlation, which are left out, so their figures are only a rough guide.", "The shares of the highest filled and the lowest empty state are means over any states that are degenerate with them. Those within 0.3 eV can differ, since a flatter band nearby can outweigh that state.", "The rest of the states lies in shells that aren't named, such as most elements' outer s, or in no orbital, as between the atoms. Most metals' empty p shells aren't projected on, so their neighbours' counts and shares take in part of that weight.", "The empty d shell of Cs isn't projected on, so the other atoms' shares take in part of that weight.", "The d shell of U is wide enough to take in part of the neighbours' states, so its weight in the filled states can be too high.", "These states are calculated without spin–orbit coupling, which would split Cs 5p and Se 4p, and could mix or swap the make-up of the band edges.", "The remaining notes are on the crystal's structure and ground state.", "With spin–orbit coupling a gap in r²SCAN+rVV10 is usually too narrow, so it needn't be nearer the real one than the gap without."], "caution": "The crystal's structure or ground state is in some doubt; see the notes after the results.", "values": {"filled_shells": {"Cs 5p": {"electrons_per_atom": 6.0, "centre_eV": -7.89, "lower_mark_eV": -8.0, "upper_mark_eV": -7.7}, "K 3p": {"electrons_per_atom": 6.0, "centre_eV": -13.8, "lower_mark_eV": -13.8, "upper_mark_eV": -13.8}, "U 6d": {"electrons_per_atom": 3.0, "centre_eV": null, "lower_mark_eV": null, "upper_mark_eV": -1.9}, "U 5f": {"electrons_per_atom": 2.9, "centre_eV": -1.4, "lower_mark_eV": -2.3, "upper_mark_eV": -0.8}, "Se 4p": {"electrons_per_atom": 4.5, "centre_eV": -1.87, "lower_mark_eV": -3.3, "upper_mark_eV": -0.6}}, "shares_within_0.3_eV_of_the_valence_band_top_percent": {"Se 4p": 92, "U 5f": 5, "the rest": 2}, "shares_within_0.3_eV_of_the_conduction_band_bottom_percent": {"U 5f": 95, "Se 4p": 3, "U 6d": 1, "the rest": 1}, "shares_of_the_highest_filled_state_percent": {"Se 4p": 99, "the rest": 1}, "shares_of_the_lowest_empty_state_percent": {"U 5f": 98, "the rest": 2}}, "structure": {"cell": {"a": 7.628, "b": 17.142, "c": 7.621}, "sites": [["Cs", "4c", 0, 0.1007, 0.25], ["K", "4c", 0, 0.3902, 0.25], ["U", "4c", 0, 0.7467, 0.25], ["Se", "4c", 0, 0.5949, 0.25], ["Se", "4c", 0, 0.8974, 0.25], ["Se", "8d", 0.25, 0.25, 0]], "relaxed_in": "r²SCAN+rVV10", "starting_structure": "a calculated one from the Alexandria database"}, "ground_state": {"method": "r²SCAN+rVV10", "program": "our DFT code", "energy_above_hull_meV_per_atom": 90, "magnetic_order": "none"}, "notes_on_the_results": {"notes": ["Part of U 6d lies far down, among the s bands, which pull its lower mark down to −12.2 eV, and can pull its centre too, which comes out at −4.30 eV, so neither is given as a value.", "The highest energy at which Cs 5p holds most of the states is −7.76 eV, and the next band begins 3.45 eV above that. The highest energy at which K 3p holds most of the states is −13.76 eV, and the next band begins 0.75 eV above that.", "The remaining notes are on the crystal's structure and ground state.", "In r²SCAN+rVV10, a gap as narrow as this crystal's is often half the real one, or less.", "Spin–orbit coupling takes the ground state's density of states at the Fermi level from 0.00 to 0.07 per eV per atom."]}, "run_times": {"this_property": ["Our DFT code, r²SCAN+rVV10 single point with density of states (14 atoms, 100 k-points, 8×8×8 k-mesh for the density of states): 99 s on 16 vCPUs (Intel Xeon)."]}}